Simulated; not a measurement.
{"series": "A free film of a compound in the phase non-polar orthorhombic (Pbcn) with (100) faces, 6 layers of cations thick, at its crystal's own lattice, with 1 × (H2O taken up) on each face of the cell", "what_changes": "the compound", "about": "These values are gathered from the members' own records, and the series may have further members that aren't given here. A pair of members is compared in the methods that have both. The methods disagree on it if two put it in opposite orders, each by more than any stated margin, and it's otherwise too close to tell if one is within that margin. Signs are counted likewise. A percentage is null where the mean size is within the margin. Agreement between methods doesn't show that they're right.", "quantities": [{"quantity": "the mean surface energy of its two faces, against free H2O at 0 K, in J/m²", "methods_and_checks": ["Single points, in VASP unless another code is named, on r²SCAN+rVV10 structures that the learned potential PET-MAD searched, at 0 K with static nuclei. One-shot HSE06 is HSE06's energy and levels on r²SCAN+rVV10's orbitals, without self-consistency. r²SCAN+rVV10's adsorption energies of water, with no vibrations, against 10 heats measured on oxides' powders: 39% off on average (our mark is 25%), and 10 are too large in size; the changes between them are 59% off (mark 50%), and 26 of 33 go the right way. This missed our marks. r²SCAN+rVV10's adsorption energies of water and ammonia, with no vibrations, against 6 from thermal desorption off single faces of TiO2 and MgO: 24% off on average (our mark is 25%), and 5 are too large in size; the changes between them are 40% off (mark 50%), and 6 of 6 go the right way. This met our marks. r²SCAN+rVV10's surface energies with water, against 7 measured on powders: 62% off on average (our mark is 25%), and 0 are too large in size; the changes between them are 92% off (mark 50%), and 13 of 17 go the right way. This missed our marks. A search with twice the effort, from another seed, found a lower form, by over 0.02 J/m², in 3 of 34 films with an ending or moved ions that keep their phase. The largest gain was 0.09 J/m², or 8% of their mean surface energy. The records give the forms so found, but a film with no such start may have missed as much."], "members": [{"member": "HfO2", "note": "It was cut through a plane of cations, which left at least one face grooved or stepped, with its outer plane only partly filled. Its layers here are equal groups of cations in order of their heights as cut, and one may span two planes. It lies on another cut of the crystal than the one that breaks the fewest bonds, on which it ended higher or left its phase. Like films may lie on either cut, and a difference between them can be mainly due to that. The bare film that its change counts from lies on another cut of the crystal, so that change includes rearranging the film from one cut to the other. The bare film that its change counts from is only metastable, 0.37 J/m² over one that has left the phase, in r²SCAN+rVV10.", "r²SCAN+rVV10": 0.959, "r²SCAN": 0.784, "PBEsol": 0.66, "LDA": 0.702, "one-shot HSE06": 0.688, "HSE06": 0.683}, {"member": "ZrO2", "note": "ZrO2's free Pbcn crystal isn't quite a minimum in r²SCAN+rVV10. It was cut through a plane of cations, which left at least one face grooved or stepped, with its outer plane only partly filled. Its layers here are equal groups of cations in order of their heights as cut, and one may span two planes. It lies on another cut of the crystal than the one that breaks the fewest bonds, on which it ended higher or left its phase. Like films may lie on either cut, and a difference between them can be mainly due to that. The bare film that its change counts from lies on another cut of the crystal, so that change includes rearranging the film from one cut to the other. The bare film that its change counts from is only metastable, 0.59 J/m² over one that has left the phase, in r²SCAN+rVV10.", "r²SCAN+rVV10": 0.895, "r²SCAN": 0.731, "PBEsol": 0.623, "LDA": 0.672, "one-shot HSE06": 0.656, "HSE06": 0.651}, {"member": "Hf0.5Zr0.5O2", "note": "It was cut through a plane of cations, which left at least one face grooved or stepped, with its outer plane only partly filled. Its layers here are equal groups of cations in order of their heights as cut, and one may span two planes. It lies on another cut of the crystal than the one that breaks the fewest bonds, on which it ended higher or left its phase. Like films may lie on either cut, and a difference between them can be mainly due to that. The bare film that its change counts from lies on another cut of the crystal, so that change includes rearranging the film from one cut to the other. The bare film that its change counts from is only metastable, 0.41 J/m² over one that has left the phase, in r²SCAN+rVV10.", "r²SCAN+rVV10": 0.921, "r²SCAN": 0.752, "PBEsol": 0.632, "LDA": 0.679, "one-shot HSE06": 0.661, "HSE06": 0.656}], "agreement": {"margin": 0.02, "all methods": {"on_each_member's_sign": {"agree": 3, "disagree": 0}, "on_each_pair's_order": {"agree": 2, "disagree": 0, "too_close_to_tell": 1}}, "r²SCAN against r²SCAN+rVV10": {"on_each_member's_sign": {"agree": 3, "disagree": 0}, "on_each_pair's_order": {"agree": 3, "disagree": 0}, "mean_difference": -0.169, "mean_absolute_difference_as_percent_of_the_mean_size": 18.3, "mean_absolute_difference_in_changes_between_members_as_percent_of_their_mean_size": 17.2}, "PBEsol against r²SCAN+rVV10": {"on_each_member's_sign": {"agree": 3, "disagree": 0}, "on_each_pair's_order": {"agree": 2, "disagree": 0, "too_close_to_tell": 1}, "mean_difference": -0.287, "mean_absolute_difference_as_percent_of_the_mean_size": 31.0, "mean_absolute_difference_in_changes_between_members_as_percent_of_their_mean_size": 42.2}, "LDA against r²SCAN+rVV10": {"on_each_member's_sign": {"agree": 3, "disagree": 0}, "on_each_pair's_order": {"agree": 2, "disagree": 0, "too_close_to_tell": 1}, "mean_difference": -0.241, "mean_absolute_difference_as_percent_of_the_mean_size": 26.0, "mean_absolute_difference_in_changes_between_members_as_percent_of_their_mean_size": 53.1}, "one-shot HSE06 against r²SCAN+rVV10": {"on_each_member's_sign": {"agree": 3, "disagree": 0}, "on_each_pair's_order": {"agree": 2, "disagree": 0, "too_close_to_tell": 1}, "mean_difference": -0.257, "mean_absolute_difference_as_percent_of_the_mean_size": 27.7, "mean_absolute_difference_in_changes_between_members_as_percent_of_their_mean_size": 50.0}, "HSE06 against r²SCAN+rVV10": {"on_each_member's_sign": {"agree": 3, "disagree": 0}, "on_each_pair's_order": {"agree": 2, "disagree": 0, "too_close_to_tell": 1}, "mean_difference": -0.262, "mean_absolute_difference_as_percent_of_the_mean_size": 28.3, "mean_absolute_difference_in_changes_between_members_as_percent_of_their_mean_size": 50.0}}}, {"quantity": "the film's energy over the compound's usual crystal, against free H2O at 0 K, in meV per cation", "methods_and_checks": ["Single points, in VASP unless another code is named, on r²SCAN+rVV10 structures that the learned potential PET-MAD searched, at 0 K with static nuclei. One-shot HSE06 is HSE06's energy and levels on r²SCAN+rVV10's orbitals, without self-consistency. r²SCAN+rVV10's adsorption energies of water, with no vibrations, against 10 heats measured on oxides' powders: 39% off on average (our mark is 25%), and 10 are too large in size; the changes between them are 59% off (mark 50%), and 26 of 33 go the right way. This missed our marks. r²SCAN+rVV10's adsorption energies of water and ammonia, with no vibrations, against 6 from thermal desorption off single faces of TiO2 and MgO: 24% off on average (our mark is 25%), and 5 are too large in size; the changes between them are 40% off (mark 50%), and 6 of 6 go the right way. This met our marks. r²SCAN+rVV10's surface energies with water, against 7 measured on powders: 62% off on average (our mark is 25%), and 0 are too large in size; the changes between them are 92% off (mark 50%), and 13 of 17 go the right way. This missed our marks. A search with twice the effort, from another seed, found a lower form, by over 0.02 J/m², in 3 of 34 films with an ending or moved ions that keep their phase. The largest gain was 0.09 J/m², or 8% of their mean surface energy. The records give the forms so found, but a film with no such start may have missed as much."], "members": [{"member": "HfO2", "note": "It was cut through a plane of cations, which left at least one face grooved or stepped, with its outer plane only partly filled. Its layers here are equal groups of cations in order of their heights as cut, and one may span two planes. It lies on another cut of the crystal than the one that breaks the fewest bonds, on which it ended higher or left its phase. Like films may lie on either cut, and a difference between them can be mainly due to that. The bare film that its change counts from lies on another cut of the crystal, so that change includes rearranging the film from one cut to the other. The bare film that its change counts from is only metastable, 0.37 J/m² over one that has left the phase, in r²SCAN+rVV10.", "r²SCAN+rVV10": 416.6, "r²SCAN": 334.9, "PBEsol": 337.0, "LDA": 401.8, "one-shot HSE06": 277.9, "HSE06": 276.5}, {"member": "ZrO2", "note": "ZrO2's free Pbcn crystal isn't quite a minimum in r²SCAN+rVV10. It was cut through a plane of cations, which left at least one face grooved or stepped, with its outer plane only partly filled. Its layers here are equal groups of cations in order of their heights as cut, and one may span two planes. It lies on another cut of the crystal than the one that breaks the fewest bonds, on which it ended higher or left its phase. Like films may lie on either cut, and a difference between them can be mainly due to that. The bare film that its change counts from lies on another cut of the crystal, so that change includes rearranging the film from one cut to the other. The bare film that its change counts from is only metastable, 0.59 J/m² over one that has left the phase, in r²SCAN+rVV10.", "r²SCAN+rVV10": 413.4, "r²SCAN": 347.3, "PBEsol": 348.2, "LDA": 401.5, "one-shot HSE06": 307.2, "HSE06": 309.1}, {"member": "Hf0.5Zr0.5O2", "note": "It was cut through a plane of cations, which left at least one face grooved or stepped, with its outer plane only partly filled. Its layers here are equal groups of cations in order of their heights as cut, and one may span two planes. It lies on another cut of the crystal than the one that breaks the fewest bonds, on which it ended higher or left its phase. Like films may lie on either cut, and a difference between them can be mainly due to that. The bare film that its change counts from lies on another cut of the crystal, so that change includes rearranging the film from one cut to the other. The bare film that its change counts from is only metastable, 0.41 J/m² over one that has left the phase, in r²SCAN+rVV10.", "r²SCAN+rVV10": 416.0, "r²SCAN": 339.4, "PBEsol": 341.3, "LDA": 403.8, "one-shot HSE06": 286.2, "HSE06": 286.6}], "agreement": {"margin": 3.0, "all methods": {"on_each_member's_sign": {"agree": 3, "disagree": 0}, "on_each_pair's_order": {"agree": 0, "disagree": 1, "too_close_to_tell": 2}}, "r²SCAN against r²SCAN+rVV10": {"on_each_member's_sign": {"agree": 3, "disagree": 0}, "on_each_pair's_order": {"agree": 0, "disagree": 1, "too_close_to_tell": 2}, "mean_difference": -74.8, "mean_absolute_difference_as_percent_of_the_mean_size": 18.0, "mean_absolute_difference_in_changes_between_members_as_percent_of_their_mean_size": null}, "PBEsol against r²SCAN+rVV10": {"on_each_member's_sign": {"agree": 3, "disagree": 0}, "on_each_pair's_order": {"agree": 0, "disagree": 1, "too_close_to_tell": 2}, "mean_difference": -73.2, "mean_absolute_difference_as_percent_of_the_mean_size": 17.6, "mean_absolute_difference_in_changes_between_members_as_percent_of_their_mean_size": null}, "LDA against r²SCAN+rVV10": {"on_each_member's_sign": {"agree": 3, "disagree": 0}, "on_each_pair's_order": {"agree": 0, "disagree": 0, "too_close_to_tell": 3}, "mean_difference": -13.0, "mean_absolute_difference_as_percent_of_the_mean_size": 3.1, "mean_absolute_difference_in_changes_between_members_as_percent_of_their_mean_size": null}, "one-shot HSE06 against r²SCAN+rVV10": {"on_each_member's_sign": {"agree": 3, "disagree": 0}, "on_each_pair's_order": {"agree": 0, "disagree": 1, "too_close_to_tell": 2}, "mean_difference": -125.0, "mean_absolute_difference_as_percent_of_the_mean_size": 30.1, "mean_absolute_difference_in_changes_between_members_as_percent_of_their_mean_size": null}, "HSE06 against r²SCAN+rVV10": {"on_each_member's_sign": {"agree": 3, "disagree": 0}, "on_each_pair's_order": {"agree": 0, "disagree": 1, "too_close_to_tell": 2}, "mean_difference": -125.0, "mean_absolute_difference_as_percent_of_the_mean_size": 30.0, "mean_absolute_difference_in_changes_between_members_as_percent_of_their_mean_size": null}}}, {"quantity": "the film's gap, in eV", "methods_and_checks": ["Single points, in VASP unless another code is named, on r²SCAN+rVV10 structures that the learned potential PET-MAD searched, at 0 K with static nuclei. One-shot HSE06 is HSE06's energy and levels on r²SCAN+rVV10's orbitals, without self-consistency. The crystals' ionisation energies in HSE06, one-shot or self-consistent, against 9 from photoemission on oxides and GaN: 7% off on average (our mark is 10%), and 3 are too large in size; the changes between them are 71% off (mark 50%), and 24 of 27 go the right way. This missed our marks. A search with twice the effort, from another seed, found a lower form, by over 0.02 J/m², in 3 of 34 films with an ending or moved ions that keep their phase. The largest gain was 0.09 J/m², or 8% of their mean surface energy. The records give the forms so found, but a film with no such start may have missed as much. With hydrogen on the faces, the levels depend on which of several nearly tied arrangements is lowest. In 33 of our first 94 watered films with several forms, those within 0.1 eV of each other differed by over 0.5 eV in the vacuum's step, and by up to 1.9 eV, or 30% of an ionisation energy. One-shot gaps are wider than self-consistent ones by 10% in TiO2, 32% in CeO2, and within 5% of them in our other compounds that had both."], "members": [{"member": "HfO2", "note": "It was cut through a plane of cations, which left at least one face grooved or stepped, with its outer plane only partly filled. Its layers here are equal groups of cations in order of their heights as cut, and one may span two planes. It lies on another cut of the crystal than the one that breaks the fewest bonds, on which it ended higher or left its phase. Like films may lie on either cut, and a difference between them can be mainly due to that. The bare film that its change counts from lies on another cut of the crystal, so that change includes rearranging the film from one cut to the other. The bare film that its change counts from is only metastable, 0.37 J/m² over one that has left the phase, in r²SCAN+rVV10.", "r²SCAN+rVV10": 5.37, "one-shot HSE06": 6.61, "HSE06": 6.49}, {"member": "ZrO2", "note": "ZrO2's free Pbcn crystal isn't quite a minimum in r²SCAN+rVV10. It was cut through a plane of cations, which left at least one face grooved or stepped, with its outer plane only partly filled. Its layers here are equal groups of cations in order of their heights as cut, and one may span two planes. It lies on another cut of the crystal than the one that breaks the fewest bonds, on which it ended higher or left its phase. Like films may lie on either cut, and a difference between them can be mainly due to that. The bare film that its change counts from lies on another cut of the crystal, so that change includes rearranging the film from one cut to the other. The bare film that its change counts from is only metastable, 0.59 J/m² over one that has left the phase, in r²SCAN+rVV10.", "r²SCAN+rVV10": 4.74, "one-shot HSE06": 5.98, "HSE06": 5.89}, {"member": "Hf0.5Zr0.5O2", "note": "It was cut through a plane of cations, which left at least one face grooved or stepped, with its outer plane only partly filled. Its layers here are equal groups of cations in order of their heights as cut, and one may span two planes. It lies on another cut of the crystal than the one that breaks the fewest bonds, on which it ended higher or left its phase. Like films may lie on either cut, and a difference between them can be mainly due to that. The bare film that its change counts from lies on another cut of the crystal, so that change includes rearranging the film from one cut to the other. The bare film that its change counts from is only metastable, 0.41 J/m² over one that has left the phase, in r²SCAN+rVV10.", "r²SCAN+rVV10": 5.0, "one-shot HSE06": 6.25, "HSE06": 6.15}], "agreement": {"margin": 0.05, "all methods": {"on_each_member's_sign": {"agree": 3, "disagree": 0}, "on_each_pair's_order": {"agree": 3, "disagree": 0}}, "one-shot HSE06 against r²SCAN+rVV10": {"on_each_member's_sign": {"agree": 3, "disagree": 0}, "on_each_pair's_order": {"agree": 3, "disagree": 0}, "mean_difference": 1.24, "mean_absolute_difference_as_percent_of_the_mean_size": 24.7, "mean_absolute_difference_in_changes_between_members_as_percent_of_their_mean_size": 1.6}, "HSE06 against r²SCAN+rVV10": {"on_each_member's_sign": {"agree": 3, "disagree": 0}, "on_each_pair's_order": {"agree": 3, "disagree": 0}, "mean_difference": 1.14, "mean_absolute_difference_as_percent_of_the_mean_size": 22.6, "mean_absolute_difference_in_changes_between_members_as_percent_of_their_mean_size": 4.8}}}, {"quantity": "the crystal's ionisation energy through the film's faces, as their mean, in eV", "methods_and_checks": ["Single points, in VASP unless another code is named, on r²SCAN+rVV10 structures that the learned potential PET-MAD searched, at 0 K with static nuclei. One-shot HSE06 is HSE06's energy and levels on r²SCAN+rVV10's orbitals, without self-consistency. The crystals' ionisation energies in HSE06, one-shot or self-consistent, against 9 from photoemission on oxides and GaN: 7% off on average (our mark is 10%), and 3 are too large in size; the changes between them are 71% off (mark 50%), and 24 of 27 go the right way. This missed our marks. A search with twice the effort, from another seed, found a lower form, by over 0.02 J/m², in 3 of 34 films with an ending or moved ions that keep their phase. The largest gain was 0.09 J/m², or 8% of their mean surface energy. The records give the forms so found, but a film with no such start may have missed as much. With hydrogen on the faces, the levels depend on which of several nearly tied arrangements is lowest. In 33 of our first 94 watered films with several forms, those within 0.1 eV of each other differed by over 0.5 eV in the vacuum's step, and by up to 1.9 eV, or 30% of an ionisation energy. One-shot gaps are wider than self-consistent ones by 10% in TiO2, 32% in CeO2, and within 5% of them in our other compounds that had both."], "members": [{"member": "HfO2", "note": "It was cut through a plane of cations, which left at least one face grooved or stepped, with its outer plane only partly filled. Its layers here are equal groups of cations in order of their heights as cut, and one may span two planes. It lies on another cut of the crystal than the one that breaks the fewest bonds, on which it ended higher or left its phase. Like films may lie on either cut, and a difference between them can be mainly due to that. The bare film that its change counts from lies on another cut of the crystal, so that change includes rearranging the film from one cut to the other. The bare film that its change counts from is only metastable, 0.37 J/m² over one that has left the phase, in r²SCAN+rVV10.", "r²SCAN+rVV10": 6.75, "one-shot HSE06": 7.49, "HSE06": 7.53}, {"member": "ZrO2", "note": "ZrO2's free Pbcn crystal isn't quite a minimum in r²SCAN+rVV10. It was cut through a plane of cations, which left at least one face grooved or stepped, with its outer plane only partly filled. Its layers here are equal groups of cations in order of their heights as cut, and one may span two planes. It lies on another cut of the crystal than the one that breaks the fewest bonds, on which it ended higher or left its phase. Like films may lie on either cut, and a difference between them can be mainly due to that. The bare film that its change counts from lies on another cut of the crystal, so that change includes rearranging the film from one cut to the other. The bare film that its change counts from is only metastable, 0.59 J/m² over one that has left the phase, in r²SCAN+rVV10.", "r²SCAN+rVV10": 6.39, "one-shot HSE06": 7.14, "HSE06": 7.15}, {"member": "Hf0.5Zr0.5O2", "note": "It was cut through a plane of cations, which left at least one face grooved or stepped, with its outer plane only partly filled. Its layers here are equal groups of cations in order of their heights as cut, and one may span two planes. It lies on another cut of the crystal than the one that breaks the fewest bonds, on which it ended higher or left its phase. Like films may lie on either cut, and a difference between them can be mainly due to that. The bare film that its change counts from lies on another cut of the crystal, so that change includes rearranging the film from one cut to the other. The bare film that its change counts from is only metastable, 0.41 J/m² over one that has left the phase, in r²SCAN+rVV10.", "r²SCAN+rVV10": 6.68, "one-shot HSE06": 7.43, "HSE06": 7.47}], "agreement": {"margin": 0.05, "all methods": {"on_each_member's_sign": {"agree": 3, "disagree": 0}, "on_each_pair's_order": {"agree": 3, "disagree": 0}}, "one-shot HSE06 against r²SCAN+rVV10": {"on_each_member's_sign": {"agree": 3, "disagree": 0}, "on_each_pair's_order": {"agree": 3, "disagree": 0}, "mean_difference": 0.747, "mean_absolute_difference_as_percent_of_the_mean_size": 11.3, "mean_absolute_difference_in_changes_between_members_as_percent_of_their_mean_size": 2.8}, "HSE06 against r²SCAN+rVV10": {"on_each_member's_sign": {"agree": 3, "disagree": 0}, "on_each_pair's_order": {"agree": 3, "disagree": 0}, "mean_difference": 0.777, "mean_absolute_difference_as_percent_of_the_mean_size": 11.8, "mean_absolute_difference_in_changes_between_members_as_percent_of_their_mean_size": 8.3}}}, {"quantity": "the energy of the change from the bare film, against free H2O at 0 K, in eV for each (H2O taken up)", "methods_and_checks": ["Single points, in VASP unless another code is named, on r²SCAN+rVV10 structures that the learned potential PET-MAD searched, at 0 K with static nuclei. One-shot HSE06 is HSE06's energy and levels on r²SCAN+rVV10's orbitals, without self-consistency. r²SCAN+rVV10's adsorption energies of water, with no vibrations, against 10 heats measured on oxides' powders: 39% off on average (our mark is 25%), and 10 are too large in size; the changes between them are 59% off (mark 50%), and 26 of 33 go the right way. This missed our marks. r²SCAN+rVV10's adsorption energies of water and ammonia, with no vibrations, against 6 from thermal desorption off single faces of TiO2 and MgO: 24% off on average (our mark is 25%), and 5 are too large in size; the changes between them are 40% off (mark 50%), and 6 of 6 go the right way. This met our marks. r²SCAN+rVV10's surface energies with water, against 7 measured on powders: 62% off on average (our mark is 25%), and 0 are too large in size; the changes between them are 92% off (mark 50%), and 13 of 17 go the right way. This missed our marks. A search with twice the effort, from another seed, found a lower form, by over 0.02 J/m², in 3 of 34 films with an ending or moved ions that keep their phase. The largest gain was 0.09 J/m², or 8% of their mean surface energy. The records give the forms so found, but a film with no such start may have missed as much."], "members": [{"member": "HfO2", "note": "It was cut through a plane of cations, which left at least one face grooved or stepped, with its outer plane only partly filled. Its layers here are equal groups of cations in order of their heights as cut, and one may span two planes. It lies on another cut of the crystal than the one that breaks the fewest bonds, on which it ended higher or left its phase. Like films may lie on either cut, and a difference between them can be mainly due to that. The bare film that its change counts from lies on another cut of the crystal, so that change includes rearranging the film from one cut to the other. The bare film that its change counts from is only metastable, 0.37 J/m² over one that has left the phase, in r²SCAN+rVV10.", "r²SCAN+rVV10": -2.574, "r²SCAN": -2.47, "PBEsol": -2.357, "LDA": -2.64, "one-shot HSE06": -2.338, "HSE06": -2.332}, {"member": "ZrO2", "note": "ZrO2's free Pbcn crystal isn't quite a minimum in r²SCAN+rVV10. It was cut through a plane of cations, which left at least one face grooved or stepped, with its outer plane only partly filled. Its layers here are equal groups of cations in order of their heights as cut, and one may span two planes. It lies on another cut of the crystal than the one that breaks the fewest bonds, on which it ended higher or left its phase. Like films may lie on either cut, and a difference between them can be mainly due to that. The bare film that its change counts from lies on another cut of the crystal, so that change includes rearranging the film from one cut to the other. The bare film that its change counts from is only metastable, 0.59 J/m² over one that has left the phase, in r²SCAN+rVV10.", "r²SCAN+rVV10": -2.486, "r²SCAN": -2.396, "PBEsol": -2.3, "LDA": -2.656, "one-shot HSE06": -2.465, "HSE06": -2.454}, {"member": "Hf0.5Zr0.5O2", "note": "It was cut through a plane of cations, which left at least one face grooved or stepped, with its outer plane only partly filled. Its layers here are equal groups of cations in order of their heights as cut, and one may span two planes. It lies on another cut of the crystal than the one that breaks the fewest bonds, on which it ended higher or left its phase. Like films may lie on either cut, and a difference between them can be mainly due to that. The bare film that its change counts from lies on another cut of the crystal, so that change includes rearranging the film from one cut to the other. The bare film that its change counts from is only metastable, 0.41 J/m² over one that has left the phase, in r²SCAN+rVV10.", "r²SCAN+rVV10": -2.475, "r²SCAN": -2.375, "PBEsol": -2.27, "LDA": -2.555, "one-shot HSE06": -2.268, "HSE06": -2.266}], "agreement": {"margin": 0.03, "all methods": {"on_each_member's_sign": {"agree": 3, "disagree": 0}, "on_each_pair's_order": {"agree": 1, "disagree": 1, "too_close_to_tell": 1}}, "r²SCAN against r²SCAN+rVV10": {"on_each_member's_sign": {"agree": 3, "disagree": 0}, "on_each_pair's_order": {"agree": 2, "disagree": 0, "too_close_to_tell": 1}, "mean_difference": 0.098, "mean_absolute_difference_as_percent_of_the_mean_size": 3.9, "mean_absolute_difference_in_changes_between_members_as_percent_of_their_mean_size": 14.1}, "PBEsol against r²SCAN+rVV10": {"on_each_member's_sign": {"agree": 3, "disagree": 0}, "on_each_pair's_order": {"agree": 2, "disagree": 0, "too_close_to_tell": 1}, "mean_difference": 0.203, "mean_absolute_difference_as_percent_of_the_mean_size": 8.1, "mean_absolute_difference_in_changes_between_members_as_percent_of_their_mean_size": 31.3}, "LDA against r²SCAN+rVV10": {"on_each_member's_sign": {"agree": 3, "disagree": 0}, "on_each_pair's_order": {"agree": 1, "disagree": 0, "too_close_to_tell": 2}, "mean_difference": -0.105, "mean_absolute_difference_as_percent_of_the_mean_size": 4.2, "mean_absolute_difference_in_changes_between_members_as_percent_of_their_mean_size": 105.1}, "one-shot HSE06 against r²SCAN+rVV10": {"on_each_member's_sign": {"agree": 3, "disagree": 0}, "on_each_pair's_order": {"agree": 1, "disagree": 1, "too_close_to_tell": 1}, "mean_difference": 0.155, "mean_absolute_difference_as_percent_of_the_mean_size": 6.2, "mean_absolute_difference_in_changes_between_members_as_percent_of_their_mean_size": 217.2}, "HSE06 against r²SCAN+rVV10": {"on_each_member's_sign": {"agree": 3, "disagree": 0}, "on_each_pair's_order": {"agree": 1, "disagree": 1, "too_close_to_tell": 1}, "mean_difference": 0.161, "mean_absolute_difference_as_percent_of_the_mean_size": 6.4, "mean_absolute_difference_in_changes_between_members_as_percent_of_their_mean_size": 212.1}}}, {"quantity": "the mean surface stress, in N/m", "methods_and_checks": ["Single points, in VASP unless another code is named, on r²SCAN+rVV10 structures that the learned potential PET-MAD searched, at 0 K with static nuclei. One-shot HSE06 is HSE06's energy and levels on r²SCAN+rVV10's orbitals, without self-consistency. It hasn't been checked against measurements. A search with twice the effort, from another seed, found a lower form, by over 0.02 J/m², in 3 of 34 films with an ending or moved ions that keep their phase. The largest gain was 0.09 J/m², or 8% of their mean surface energy. The records give the forms so found, but a film with no such start may have missed as much."], "members": [{"member": "HfO2", "note": "It was cut through a plane of cations, which left at least one face grooved or stepped, with its outer plane only partly filled. Its layers here are equal groups of cations in order of their heights as cut, and one may span two planes. It lies on another cut of the crystal than the one that breaks the fewest bonds, on which it ended higher or left its phase. Like films may lie on either cut, and a difference between them can be mainly due to that. The bare film that its change counts from lies on another cut of the crystal, so that change includes rearranging the film from one cut to the other. The bare film that its change counts from is only metastable, 0.37 J/m² over one that has left the phase, in r²SCAN+rVV10.", "r²SCAN+rVV10": -0.35}, {"member": "ZrO2", "note": "ZrO2's free Pbcn crystal isn't quite a minimum in r²SCAN+rVV10. It was cut through a plane of cations, which left at least one face grooved or stepped, with its outer plane only partly filled. Its layers here are equal groups of cations in order of their heights as cut, and one may span two planes. It lies on another cut of the crystal than the one that breaks the fewest bonds, on which it ended higher or left its phase. Like films may lie on either cut, and a difference between them can be mainly due to that. The bare film that its change counts from lies on another cut of the crystal, so that change includes rearranging the film from one cut to the other. The bare film that its change counts from is only metastable, 0.59 J/m² over one that has left the phase, in r²SCAN+rVV10.", "r²SCAN+rVV10": 0.27}, {"member": "Hf0.5Zr0.5O2", "note": "It was cut through a plane of cations, which left at least one face grooved or stepped, with its outer plane only partly filled. Its layers here are equal groups of cations in order of their heights as cut, and one may span two planes. It lies on another cut of the crystal than the one that breaks the fewest bonds, on which it ended higher or left its phase. Like films may lie on either cut, and a difference between them can be mainly due to that. The bare film that its change counts from lies on another cut of the crystal, so that change includes rearranging the film from one cut to the other. The bare film that its change counts from is only metastable, 0.41 J/m² over one that has left the phase, in r²SCAN+rVV10.", "r²SCAN+rVV10": -0.32}]}]}